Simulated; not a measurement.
{"formula": "Zr3Ta", "space_group": "Pmmn", "property": "optical response and colour of a metal", "method": {"name": "r²SCAN", "program": "dft", "known_error": "In our tests on 21 metals, its reflectance near 633 nm missed the measured one by 4 percentage points in the median, but by 19 to 28 in copper, TiN and AuAl₂, and in an earlier test by 38 in VN."}, "notes": ["The spectrum is that of independent particles, without local fields or spin–orbit coupling. The free electrons' damping isn't calculated, but taken as 0.1 eV. The transitions between bands are smeared by 0.1 eV, and their lifetimes, which would smooth peaks and dips, are left out.", "A reflectance is a flat surface's at normal incidence, and the colour is that of its mirror reflection in daylight. They and ε are means over polarisations. The film is free-standing and has that mean ε, and the sunlight is AM1.5G. The sphere is far smaller than the wavelength, and a value for a range is a mean over photon energy. The dip is the lowest clear local minimum from 390 to 750 nm, and its place is only rough.", "The lowest plasmon is taken as the first energy at which ε₁ rises through zero with an ε₂ under 2, or under 5 if that zero is sharp. The strongest peak of energy loss can lie far higher. Over 8 eV ε₁ often grazes zero, so the plasmon can be many eV wide, and another zero could have counted. Its energy hasn't been tested against measurement."], "structure": {"origin_choice": 2, "cell": {"a": 4.747, "b": 7.192, "c": 5.103}, "sites": [["Zr", "2a", 0.25, 0.25, 0.1802], ["Zr", "4e", 0.25, 0.0023, 0.7111], ["Ta", "2b", 0.25, 0.75, 0.2022]], "relaxed_in": "r²SCAN", "starting_structure": "a calculated one from the Open Quantum Materials Database"}, "values": {"unscreened_plasma_energy_of_free_electrons_eV": 3.99, "least_unscreened_plasma_energy_over_polarisations_eV": 3.9, "polarisation_of_plasmon_and_onset": "none, as they are those of the mean ε", "lowest_plasmon_eV": 17.34, "interband_onset_eV": null, "reflectance_percent": {"450 nm": 53, "550 nm": 51, "633 nm": 56, "650 nm": 58}, "permittivity_at_633_nm": {"ε1": -3.8, "ε2": 18}, "dip_in_reflectance": {"wavelength_nm": 540, "reflectance_percent": 51}, "interband_ε2": {"0.5 eV": 106, "0.75 eV": 70, "1 eV": 52, "1.25 eV": 38, "1.5 eV": 29, "2 eV": 17, "3 eV": 18, "5 eV": 11}, "plasmonic_quality_−ε1/ε2_at_633_nm": 0.21, "colour_CIELAB": {"L*": 78, "a*": 3, "b*": 0, "C*": 3}, "sunlight_absorbed_by_an_opaque_piece_percent": 37, "daylight_through_a_10_nm_film_percent": 25, "width_of_hyperbolic_range_eV": 0.0, "absorption_of_a_small_sphere_in_water_um2_per_um3": {"400 to 700 nm": 14, "700 to 1350 nm": 4.3}, "mean_interband_ε2_from_800_to_2500_nm": 55}, "ground_state": {"method": "r²SCAN", "program": "dft", "energy_above_hull_meV_per_atom": 126, "magnetic_order": "none"}, "notes_on_the_results": {"notes": ["The free electrons' plasma energy is 3.99 eV (4.0 along a, 4.0 along b and 3.9 along c). The mean ε₁ first rises through zero at 2.22 eV, but with an ε₂ of 17 that is too damped to count as a plasmon. The lowest zero that is sharp, or has little loss, is the plasmon at 17.34 eV.", "The mean ε₂ of the transitions between bands is already over 1 at 0.3 eV, the lowest energy that is looked at, so no onset is given. A clear window, in which it stays under 1 just above the plasmon, is looked for only where the plasmon lies under 5 eV.", "At 633 nm, depending on the polarisation, it reflects 62% along a, 53% along b and 54% along c, a contrast of 9 points.", "The absorption of a small sphere of it in water has no strong, clear peak between 0.5 and 5 eV, but rises to 46 μm² per μm³ by 5 eV. The sphere's plasmon needs ε₁ near −3.5 and a small ε₂.", "From 2.08 eV to 2.81 eV, ε₁ is negative for one polarisation and positive for another. But to count as hyperbolic it has to be larger in size than ε₂ in both, and no such range is 0.05 eV wide. Within that stretch it comes nearest at 2.24 eV, where ε is −1.9 + 17i along a, 1.8 + 16i along b and 0.76 + 19i along c."]}, "run_times": {"this_property": ["r²SCAN single point with independent-particle optics (8 atoms, 336 k-points, 168-point k-mesh for the optics, 142 bands, k·p interpolation between the k-points): 2.9 min on 4 vCPUs (Intel Xeon)."]}}